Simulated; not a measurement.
{"series": "cyclo[CCCHCHCCHCHCH]*, on the clean faces of conductors", "what_changes": "the face", "about": "These values are gathered from the members' own records, and the series may have further members that aren't given here. A pair of members is compared in the methods that have both. The methods disagree on it if two put it in opposite orders, each by more than any stated margin, and it's otherwise too close to tell if one is within that margin. Signs are counted likewise. A percentage is null where the mean size is within the margin. Agreement between methods doesn't show that they're right.", "quantities": [{"quantity": "the energy of 8 CH4(g) → cyclo[CCCHCHCCHCHCH]* + 13.5 H2(g), in eV", "methods_and_checks": ["Plane-wave PAW DFT. rev-vdW-DF2 made the structures and vibrations, from starts that learned potentials proposed, and r²SCAN+rVV10, optB88-vdW and RPBE are single points on those structures. optB88-vdW is close kin to rev-vdW-DF2, so their agreement shows little, and RPBE has no dispersion, so it binds large fragments too weakly. A star marks what is adsorbed. Each fragment is alone in its cell on a clean face, where a film that grows is crowded and rough. Energies are electronic, with no zero-point energy unless they say so. Against 9 binding energies of H, O and small molecules on Ru, Rh and Ir, derived from measurements, the mean absolute error was 0.33 eV (29% of the mean size) in rev-vdW-DF2, 0.49 (43%) in r²SCAN+rVV10, 0.33 (29%) in optB88-vdW and 0.29 (25%) in RPBE. In rev-vdW-DF2, all of them were too strong. RPBE's error is mostly that of NH₃ and two alkanes, which it binds too weakly or not at all. In rev-vdW-DF2, 7 differences between them of over 0.2 eV (0.61 on average) were 25% off, and 100% had the right sign. So rev-vdW-DF2 missed our pass mark (0.2 eV and 25%, with differences under 50% off and 85% right in sign). Trends between faces are barely tested. No measured case had a halogen, a precursor or a large ligand, or was on Mo or a compound."], "members": [{"member": "Rh(100)", "rev-vdW-DF2": 8.05, "r²SCAN+rVV10": 8.87, "optB88-vdW": 8.23, "RPBE": 11.01}, {"member": "Rh(111)", "rev-vdW-DF2": 7.96, "r²SCAN+rVV10": 8.88, "optB88-vdW": 8.19, "RPBE": 10.96}], "agreement": {"margin": 0.05, "all methods but RPBE": {"on_each_member's_sign": {"agree": 2, "disagree": 0}, "on_each_pair's_order": {"agree": 0, "disagree": 0, "too_close_to_tell": 1}}, "all methods": {"on_each_member's_sign": {"agree": 2, "disagree": 0}, "on_each_pair's_order": {"agree": 0, "disagree": 0, "too_close_to_tell": 1}}, "r²SCAN+rVV10 against rev-vdW-DF2": {"on_each_member's_sign": {"agree": 2, "disagree": 0}, "on_each_pair's_order": {"agree": 0, "disagree": 0, "too_close_to_tell": 1}, "mean_difference": 0.87, "mean_absolute_difference_as_percent_of_the_mean_size": 10.9, "mean_absolute_difference_in_changes_between_members_as_percent_of_their_mean_size": 111.1}, "optB88-vdW against rev-vdW-DF2": {"on_each_member's_sign": {"agree": 2, "disagree": 0}, "on_each_pair's_order": {"agree": 0, "disagree": 0, "too_close_to_tell": 1}, "mean_difference": 0.205, "mean_absolute_difference_as_percent_of_the_mean_size": 2.6, "mean_absolute_difference_in_changes_between_members_as_percent_of_their_mean_size": 55.6}, "RPBE against rev-vdW-DF2": {"on_each_member's_sign": {"agree": 2, "disagree": 0}, "on_each_pair's_order": {"agree": 0, "disagree": 0, "too_close_to_tell": 1}, "mean_difference": 2.98, "mean_absolute_difference_as_percent_of_the_mean_size": 37.2, "mean_absolute_difference_in_changes_between_members_as_percent_of_their_mean_size": 44.4}}}]}